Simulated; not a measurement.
{"film": "amorphous In–Ga–Zn oxide (In:Ga:Zn = 2:2:1)", "defect": "one added H", "series": "Added H atoms in amorphous In–Ga–Zn oxide (In:Ga:Zn = 2:2:1), from site to site", "method": "Plane-wave PAW DFT in our DFT code, at the one k-point (¼, ¼, ¼) and at the film's own fixed lattice. r²SCAN found the structures, with the middle of a smooth cutoff at 330 eV in the searches and then at 540 eV. HSE06, DD-PBE0 and HISS are single points at those structures, at 510 eV. DD-PBE0 has 1/ε∞ = 0.278 of exact exchange, by the film's calculated ε∞, and HISS is a double range-separated hybrid. An even number of electrons was relaxed without spin, and then tested for a lower magnetic state in r²SCAN, but in the hybrids only at saddles with a narrow gap. \"HSE06, relaxed\" is no single point, but has each structure converged again in HSE06. At each charge DFT relaxed starting structures about the site, and for a full shell that stayed there a learned potential proposed more. The lowest form at the site was taken, which needn't be the lowest in the cell. Where hops were searched, it then settled, step by step, into any lower minimum that it reaches with its electrons kept, either over less than 0.2 eV or, if that minimum is no hop away, by a way no higher than its lowest hop. Values are for the settled form unless they say otherwise. H was searched throughout one sphere, of radius 3.5 Å about an O, so its forms lie at different places. At +1 it's a hydroxyl. At −1 it was searched as H⁻ on metal, and separately as a hydroxyl beside two electrons that metals trap within 4.2 Å of the H, and a level takes the lower of those in each method unless it says otherwise. That second search mostly began by drawing two metals together as the O between them made way. It had no learned potential, hops or settling, so how fast its form arises is unknown, and charge 0 wasn't started from it. A formation energy has the Fermi level at the conduction edge, counts O from ½O₂ and H from ½H₂ at rest, and has Kumagai and Oba's correction for a charge's images. A level (q/q′) is the Fermi level at which those charges tie. Levels are counted from the same method's conduction edge in the perfect cell, with its atoms at rest, so a negative one is in the gap and a positive one in the band. That edge is at Γ, from a 2×2×2 mesh. Electrons that spread over more than a quarter of the atoms are the band's, and give no value. Atoms' shares and charges, lengths and harmonic wavenumbers are r²SCAN's. A free energy adds the ideal gas and three modes for each atom that comes or goes, and no other change in the film's vibrations or edges. To see whether the glass itself had relaxed, each full shell's form was undone, with any missing O put back in the best of up to 25 holes. A form one hop away wasn't, and may include such a gain. It's the end of one of the lowest few hops, and others may end lower. In, Ga and Zn count as bonded to O within 2.65, 2.35 and 2.5 Å, and to H within 2.45, 2.2 and 2.25. A bond to O is broken or made if it passes that by 0.15 Å on both sides. Coordinates are in Å from the O, the vacant site, the H or the middle of two H.", "film's_making": "The film is modelled by 8 cubic, periodic and stoichiometric cells of 168 atoms, with no surface and no hydrogen of their own. A learned potential cooled each from a melt, at 10 K/ps from 1,900 to 700 K, at no pressure. r²SCAN relaxed the cells to zero pressure, though a cube keeps a shear stress of about 1 GPa, and aged them: it put a vacancy (neutral, and +2) or a proton at each O, or a hydride beside each metal atom, relaxed, undid that and relaxed again, and kept any form that was over 0.04 eV lower with no O–O or metal–metal bond. A wider search can still find lower ones. A sputtered or ALD film isn't made so, and its structure may differ.", "known_errors": "At 34 sites r²SCAN's search was repeated with twice the effort and another seed. Of their 60 forms, 49 kept their energy within 0.05 eV. Seven came out lower, by up to 0.4 eV (about 30% of r²SCAN's gap), and four higher, by up to 0.75. Forms in five compositions were relaxed again in cells eight times as large, in r²SCAN at the lower cutoff and with no new search. Some bare vacancies then gave their electrons to the band, and fell by 0.4 to 1.5 eV (30% of r²SCAN's gap or more), so the small cell can hold forms that a film wouldn't. They were all three neutral ones whose filled level lay within 0.3 eV of the conduction edge, three of 13 from there to 0.7, and seven of nine at +1 within 0.6, but none of 13 deeper forms. With electrons kept at the defect, 39 levels moved by 0.05 eV (root mean square; 4% of that gap), and 81 formation energies by 0.06, but 20 others, in which more than five atoms move over 0.5 Å, by 0.18 (15%). At the same structures, 16 r²SCAN levels differed in VASP by 0.04 eV, and 40 formation energies by 0.07 (root mean squares; 3 and 5% of the gap). From each method's conduction edge, 29 levels lay on average 0.57 eV higher in r²SCAN than in the RPA with G₀W₀'s edge, and 0.40 higher in HSE06 (19 and 14% of G₀W₀'s gap). DD-PBE0's and HISS's differed from the RPA's by 2 and 5% of it (root mean squares), though their gaps are 17% wider. Those tests were made before the hydroxyl was searched at −1. With about twice the starts its energy stayed within 0.05 eV at 17 of 24 sites, fell at six, by up to 0.3 eV (about 25% of r²SCAN's gap), and rose at one, by 0.4. A site then also starts from the whole cell's other minima, which lowered about one in eight, by a median of 0.3 eV and up to 1.2. Others may be missed by as much. In cells eight times as large, 20 forms with two electrons trapped beside one H were relaxed again too. Five of the nine whose filled level lay over r²SCAN's conduction edge or within 0.3 eV of it gave them to the band, but none of 11 deeper ones. With their electrons kept, their levels moved by 0.05 eV (root mean square; 3% of r²SCAN's gap). With the hydroxyl, 13 r²SCAN levels differed in VASP by 0.02 eV (2% of the gap), and 11 lay on average 0.57 eV over the RPA's, HSE06's 0.36 over, DD-PBE0's 0.04 under and HISS's 0.06 over (19, 12, 1 and 2% of G₀W₀'s gap). The correction for images puts its whole charge at the H, which by a model of two point charges lowers its level by about 0.02 eV.", "lab_check": "We found no measured thermodynamic level or formation energy of this defect in an amorphous film, so those and their trends with composition are unchecked. r²SCAN and HSE06 make H a shallow donor in crystalline ZnO, In₂O₃ and β-Ga₂O₃, as H or muonium is observed to be, while DD-PBE0 and HISS put its (+1/−1) level 0.3 eV under β-Ga₂O₃'s conduction edge. In dense amorphous InGaZnO₄ each method makes the lowest H⁺ stabler than the lowest H⁻ up to the conduction edge, in all eight cells, and in HSE06 no neutral atom was stable at any of 58 sites, as measured carriers and muons imply. A hydroxyl beside two trapped electrons, which was searched after that check, is stabler than the cell's lowest H⁺ at the edge in one of them in DD-PBE0 and HISS, and in none in r²SCAN or HSE06. With no bar set, H⁻'s filled level there (at the 50 or so sites where it stood out from the valence band) was on average 27% shallower in HSE06 than a measured state that grows with H but may be OH's, and 3 to 6% deeper in HISS and DD-PBE0. Five of hydrogen's harmonic wavenumbers in crystalline ZnO and In₂O₃ were 5.3% from measured ones in r²SCAN (root mean square, with the stretches' anharmonicity taken out), which just misses our bar of 5%. HSE06's gap of amorphous InGaZnO₄ is 21% under measured ones, and DD-PBE0's and HISS's are 8 to 9% over.", "cell": {"atoms": "In28 Ga28 Zn14 O98", "side_Å": 12.9, "film's_density_g/cm³": 5.88}, "site": "cell 2, site 127, an O that was chosen at random, apart from its cell's others", "cell's_gap_eV": {"r²SCAN": 1.3, "HSE06": 2.39, "DD-PBE0": 3.36, "HISS": 3.34, "HSE06, relaxed": 2.47}, "calculated_static_permittivity_in_the_correction": 12.5, "charges": [{"charge": "+1", "starting_structures": "58, of which 16 went to another place or bonding", "hydrogen_is": "a hydroxyl", "hydrogen": [{"nearest_O_Å": 0.967, "next_O_Å": 2.38, "between_those_O_Å": 2.98, "nearest_O's_metals": "Ga at 1.89 Å (4 O), Zn at 2.15 Å (5 O)", "Bader_charge_e": 0.58}], "from_the_chosen_site_Å": 1.13, "film's_change": {"furthest_move": "Ga by 1.12 Å", "move_over_0.5_Å": "1 Ga and 1 O", "bonds_broken": "1 Ga–O", "bonds_made": "2 Ga–O"}, "atoms_within_3.5_Å_xyz": "H 0.00 0.00 0.00; O 0.19 0.73 -0.60; Ga 0.10 -0.05 -2.32; O 1.09 -2.09 -0.33; Zn 1.87 1.80 0.21; O -2.41 -0.71 -0.80; O -0.78 -1.78 1.81; O -1.72 1.39 1.68; Ga -2.76 0.62 0.36; O 0.96 1.80 2.20; O 3.00 0.26 -0.26; In -0.63 0.10 2.99; Ga 2.79 -1.48 0.14; Ga 0.67 -2.85 1.36; O -0.49 -1.74 -2.82; O 1.85 -0.01 -2.93; O -1.05 1.14 -3.14", "H's_wavenumbers_cm⁻¹": [3728, 974, 508], "formation_energy_eV": {"r²SCAN": -0.81, "HSE06": -0.6, "DD-PBE0": -0.2, "HISS": -0.24, "HSE06, relaxed": -0.57}, "of_which_the_images'_correction_in_r²SCAN_eV": 0.1, "to_add_for_a_free_energy_eV": {"for its H, against 0.05 bar of H₂": {"100 °C": 0.44}}}, {"charge": "0", "searched_without": "any start from the hydroxyl beside trapped electrons, which with one electron may be a form too, and the lowest", "starting_structures": "2, of which 2 gave electrons to the conduction band", "no_form": "r²SCAN found none here, and the hybrids weren't tried."}, {"charge": "−1", "searched_as": "H⁻ on metal", "starting_structures": "45, of which 5 went to another place or bonding and 8 gave electrons to the conduction band", "hydrogen_is": "H on metal", "hydrogen": [{"nearest_O_Å": 2.379, "its_metals": "In at 1.72 Å (5 O)", "Bader_charge_e": -0.36}], "from_the_chosen_site_Å": 2.62, "film's_change": {"furthest_move": "O by 1.24 Å", "move_over_0.5_Å": "2 O", "bonds_broken": "1 In–O", "bonds_made": "1 In–O"}, "atoms_within_3.5_Å_xyz": "H 0.00 0.00 0.00; In -0.26 0.81 1.50; O -0.93 -2.19 -0.16; Ga -1.44 1.39 -1.42; Ga 0.86 -2.47 -0.13; O -1.47 2.21 0.20; O 0.27 1.61 -2.16; O 1.27 -1.66 -1.80; O 2.40 -1.47 0.41; O 1.13 -0.37 2.65; O 1.19 2.59 0.79; O -2.06 -0.14 -2.13; Ga -2.23 -2.10 1.15; Ga 2.88 -0.90 -1.29; O -2.40 -0.57 2.18; Zn 1.96 2.42 -1.26", "H's_wavenumbers_cm⁻¹": [1790, 728, 521], "highest_filled_Kohn–Sham_level_with_over_8%_on_H,_where_near_or_over_the_valence_edge_eV": {"r²SCAN": -1.29, "HSE06": -2.15, "DD-PBE0": -3.05, "HISS": -2.96}, "formation_energy_eV": {"r²SCAN": 1.27, "HSE06": 1.18, "DD-PBE0": 0.77, "HISS": 0.89}, "of_which_the_images'_correction_in_r²SCAN_eV": 0.13, "to_add_for_a_free_energy_eV": {"for its H, against 0.05 bar of H₂": {"100 °C": 0.3}}}, {"charge": "−1", "searched_as": "a hydroxyl beside two trapped electrons", "starting_structures": "97, of which 37 gave electrons to the conduction band, 12 went to another place or bonding and 3 trapped their charge elsewhere in the film", "hydrogen_is": "a hydroxyl", "hydrogen": [{"nearest_O_Å": 0.97, "next_O_Å": 2.11, "between_those_O_Å": 2.66, "nearest_O's_metals": "Zn at 2.10 Å (5 O), In at 2.23 Å (5 O), Ga at 2.30 Å (4 O)", "Bader_charge_e": 0.58}], "trapped_electrons": {"of_the_highest_filled_level": "In with 3 O has 24% (and gains 0.74 e), Ga with 4 O has 13% (and gains 0.37 e)", "closest_of_those_metals": "In–Ga at 2.69 Å, against 3.49 in the perfect film"}, "from_the_chosen_site_Å": 3.41, "film's_change": {"furthest_move": "In by 1.02 Å", "move_over_0.5_Å": "1 In and 1 O", "bonds_broken": "3 In–O", "bonds_made": "1 In–O"}, "atoms_within_3.5_Å_xyz": "H 0.00 0.00 0.00; O -0.76 0.59 -0.12; O 1.60 0.87 1.07; O 0.32 -2.31 -0.22; Zn -0.30 1.39 -2.01; Ga 0.12 1.99 1.49; O 0.94 -0.11 -2.41; In -2.47 -0.38 0.92; O -1.02 -1.40 2.06; Ga 0.60 -2.23 1.58; Ga 0.77 -1.85 -1.97; Ga 2.65 1.34 -0.35; O 1.56 2.53 -1.30; O 0.05 1.26 3.23", "H's_wavenumbers_cm⁻¹": [3663, 970, 593], "trapped_electrons'_Kohn–Sham_level_eV": {"r²SCAN": -0.65, "HSE06": -1.3, "DD-PBE0": -2.17, "HISS": -1.88, "HSE06, relaxed": -1.62}, "formation_energy_eV": {"r²SCAN": 1.05, "HSE06": 0.81, "DD-PBE0": 0.41, "HISS": 0.5, "HSE06, relaxed": 0.73}, "of_which_the_images'_correction_in_r²SCAN_eV": 0.11, "to_add_for_a_free_energy_eV": {"for its H, against 0.05 bar of H₂": {"100 °C": 0.44}}, "relaxed_at_+1,_in_r²SCAN_at_the_lower_cutoff": {"over_the_form_given_at_+1_eV": 1.05, "film's_furthest_atom_from_its_first_place_Å": 1.09}}], "level_(+1/−1)_from_the_conduction_edge_eV": {"r²SCAN": 0.93, "HSE06": 0.71, "DD-PBE0": 0.3, "HISS": 0.37, "HSE06, relaxed": 0.65}, "that_level_with_each_form_at_−1_eV": {"searched as H⁻ on metal": {"r²SCAN": 1.04, "HSE06": 0.89, "DD-PBE0": 0.48, "HISS": 0.56}, "searched as a hydroxyl beside two trapped electrons": {"r²SCAN": 0.93, "HSE06": 0.71, "DD-PBE0": 0.3, "HISS": 0.37, "HSE06, relaxed": 0.65}}, "stable_charge_at_the_conduction_edge,_before_any_hop": {"r²SCAN": "+1", "HSE06": "+1", "DD-PBE0": "+1", "HISS": "+1", "HSE06, relaxed": "+1"}, "those_methods_agree_on_it": true, "notes": ["At charge +1, the film doesn't go back once the defect is undone, but in r²SCAN stays 0.28 eV over where it began.", "In the first form at −1, relaxing in HSE06 led to another structure, with a move of 0.5 Å, so that has no value."], "note_on_the_runs": "A run of rough relaxations has up to four, with the time of all and the steps of the longest.", "run_times": ["rough r²SCAN relaxations of a search, in our DFT code, 32 runs (168 to 169 atoms): 40 to 524 s each on 8 vCPUs (AMD EPYC).", "relaxations with a learned potential, and not DFT, 2 runs (169 atoms): 7 s each on one shared H100.", "r²SCAN relaxation and single point, in our DFT code, 6 runs (168 to 169 atoms): 152 to 320 s each on 8 vCPUs (AMD EPYC).", "single points in HSE06, DD-PBE0, HISS, with the search for lower states, in our DFT code, 3 runs (168 to 169 atoms): 48 to 54 s each on one H200.", "HSE06 relaxation and single point, in our DFT code, 3 runs (168 to 169 atoms): 23 to 40 s each on one H200.", "r²SCAN force constants by finite differences, in our DFT code, 3 runs (169 atoms): 217 to 469 s each on 8 vCPUs (AMD EPYC).", "the molecule H₂ in each method, in our DFT code (2 atoms): 50 s on one H200.", "rough r²SCAN relaxations of a search, in our DFT code, 27 runs (168 to 169 atoms): 146 to 2,395 s each on 4 vCPUs (AMD EPYC, Intel Xeon).", "single points in HSE06, DD-PBE0, HISS, with the search for lower states, in our DFT code (169 atoms): 53 s on one H100.", "HSE06 relaxation and single point, in our DFT code (169 atoms): 25 s on one H100.", "single points in r²SCAN, HSE06, DD-PBE0, HISS, with the search for lower states, in our DFT code (168 atoms): 144 s on one H200.", "single points in HSE06, with the search for lower states, in our DFT code (168 atoms): 38 s on one H200."]}